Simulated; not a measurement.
{"formula": "YFe2Ga3", "space_group": "Cmcm", "property": "relaxed structure and formation energy", "method": {"name": "r²SCAN", "program": "dft", "known_error": "On magnetic metals in our tests, it missed measured formation enthalpies by 0.08 eV per atom and volumes by 2% on average. Its competing phases and elements may have used any of our builds. Put on one zero, their energies agreed within 0.13 meV per atom in nine of ten, but about one magnetic run in fifty ended in another state."}, "notes": ["A learned potential took the relaxation's first steps, and DFT finished it. No distortion of lower symmetry was looked for, except any that an order of spins or orbitals brings, so the crystal may be unstable against one.", "The hull is built from a list of measured and predicted phases of these elements, in the same method. Most of those were relaxed by a learned potential and then loosely by DFT, which in a few left the potential's cell as it was.", "In our tests the cohesive energies of 22 transition metals missed by 0.4 eV per atom on average, and a compound carries its elements' errors in proportion.", "The states at the Fermi level are averaged over about 0.1 eV.", "A label such as Ga1 counts that element's sites, in the structure's order.", "The formation energy is relative to hcp Y (ferromagnetic in r²SCAN, unlike the real metal; the moments lower that metal by about 40 meV per Y atom), ferromagnetic bcc Fe and α-Ga.", "Our list of phases has no other structure of this formula, so none was compared.", "r²SCAN puts the magnetic metals Cr, Fe and Co too low in energy beside many of their compounds, so one that has been made can seem unstable, most of all where that element is among its competing phases. In our tests, the formation energies of CoSb, Co₂P, Zr₂Co, HfCo₂, FeGe, FeSi and Cr₃Si lay about 0.1 to 0.2 eV per atom above measured ones, but those of Pt's alloys with Cr or Fe (CrPt₃, FePt, FePt₃ and Fe₃Pt) lay about as far below.", "r²SCAN can give a metal moments that are too large, or that the real one lacks, and can choose the wrong order."], "caution": "Some of these results are doubtful; see the notes after them.", "structure": {"cell": {"a": 9.644, "b": 8.209, "c": 5.052}, "sites": [["Y", "4c", 0, 0.1805, 0.25], ["Fe", "8e", 0.2809, 0, 0], ["Ga", "4c", 0, 0.5572, 0.25], ["Ga", "8g", 0.1889, 0.7724, 0.25]], "relaxed_in": "r²SCAN", "before_relaxation": {"source": "a calculated one from the Alexandria database", "space_group": "Cmcm", "cell": {"a": 9.458, "b": 8.044, "c": 5.17}, "sites": [["Y", "4c", 0, 0.154, 0.25], ["Fe", "8e", 0.2772, 0, 0], ["Ga", "4c", 0, 0.534, 0.25], ["Ga", "8g", 0.1837, 0.7726, 0.25]]}}, "values": {"formation_energy_eV_per_atom": -0.323, "energy_above_hull_meV_per_atom": 127, "cohesive_energy_eV_per_atom": 3.98, "band_gap_eV": 0.0, "states_at_fermi_level_per_eV_per_atom": 0.48, "unenhanced_sommerfeld_coefficient_mJ_per_K2_per_mol_of_atoms": 1.13, "density_g_per_cm3": 6.8, "volume_Å3_per_atom": 16.67, "magnetic_order": "antiferromagnetic", "kind_of_order_is_decided_in_this_method": true, "net_moment_μB_per_formula_unit": 0.0, "dimensions_of_bonding": 3, "is_polar": false, "nearest_neighbours_Å": {"Fe–Ga": 2.42, "Y–Ga": 3.09}, "neighbours": {"Y": "11 Ga (9 at 3.09 to 3.32 and 2 at 3.81 Å), 8 Fe (4 at 3.34 and 4 at 3.60 Å) and 2 Y at 3.89 Å", "Fe": "6 Ga (2 at 2.42, 2 at 2.51 and 2 at 2.58 Å), 2 Fe at 2.53 Å and 2 Y at 3.34 Å", "Ga1": "4 Fe at 2.51 Å, 4 Ga (2 at 2.54 and 2 at 2.69 Å) and 3 Y (1 at 3.09 and 2 at 3.32 Å)", "Ga2": "4 Fe (2 at 2.42 and 2 at 2.58 Å), 3 Ga (1 at 2.54 and 2 at 2.81 Å) and 4 Y (1 at 3.09, 2 at 3.14 and 1 at 3.81 Å) [2 more Ga at 3.64 to 3.80 Å]"}, "lowest_mixture_of_other_formulas": [{"formula": "YGa2", "space_group": "P6/mmm", "share_of_atoms": 0.417, "formation_energy_eV_per_atom": -0.773, "structure_is_from": "the Materials Project"}, {"formula": "YFe6Ga6", "space_group": "Immm", "share_of_atoms": 0.361, "formation_energy_eV_per_atom": -0.277, "structure_is_from": "the Materials Project"}, {"formula": "Fe3Ga", "space_group": "Pm-3m", "share_of_atoms": 0.222, "formation_energy_eV_per_atom": -0.126, "structure_is_from": "the Materials Project"}], "energy_above_that_mixture_meV_per_atom": 127}, "notes_on_the_results": {"notes": ["In its magnetic order, a distortion shifts atoms by up to 0.02 Å, which is averaged out in the structure that is given."]}, "run_times": {"relaxation_and_ground_state": ["The learned potential PET-OMat, first guess at the structure, which DFT may not use (12 atoms): 9 s on 4 vCPUs (AMD EPYC).", "r²SCAN single point, 2 runs (12 atoms): 14 s (224 k-points, light settings) and 15 s (48 k-points, spin-polarised) on 4 vCPUs (Intel Xeon).", "r²SCAN single point, 28 runs (spin-polarised): from 7 s (12 atoms, 224 k-points, light settings) to 52 s (24 atoms, 216 k-points) on 16 vCPUs, summing to 10 min.", "r²SCAN relaxation, 4 runs (spin-polarised): from 19 s (12 atoms, 192 k-points, 6 steps) to 47 s (24 atoms, 108 k-points, 7 steps) on 16 vCPUs (AMD EPYC), summing to 2.0 min.", "r²SCAN single point with band energies (24 atoms, 216 k-points, bands at 154 k-points, spin-polarised): 67 s on 16 vCPUs (AMD EPYC).", "Together these used 3.6 vCPU-hours."]}}